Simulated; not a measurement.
{"formula": "La2ZrS5", "space_group": "Pnma", "property": "an insulator's quasiparticle gap, as photoemission measures it", "method": {"name": "G₀W₀, starting from the crystal as relaxed in r²SCAN", "program": "dft", "settings": {"start": "r²SCAN"}, "as_run": ["G₀W₀ from r²SCAN, by the DFT code, on the structure that r²SCAN relaxed in the DFT code, with the screening's full dependence on frequency and without spin–orbit coupling or phonons. G₀W₀'s gap includes the effect of the self-energy's off-diagonal terms."], "by_quantity": ["band gap, least direct gap: G₀W₀ from r²SCAN"], "in_general": "One step of many-body perturbation theory corrects a starting functional's band edges for screened exchange and correlation. Excitons, phonons and spin–orbit coupling, which usually lower absorption edges, are left out. Started from r²SCAN it averaged 0.1 eV above 24 simple solids' measured gaps, and started from HSE06 0.3, scattering by 0.2. Those tests extrapolated the basis, where this calculation takes the DFT code's correction for it, and their errors needn't hold where compact d or f levels form a band edge. None of these tests had the self-energy's off-diagonal terms. The DFT code calculates the quasiparticle levels. Our own scripts extrapolate them in k-points, apply the DFT code's correction for the incomplete basis and the effect of its off-diagonal terms, interpolate the corrections onto the crystal's denser bands, and for heavy atoms may estimate spin–orbit coupling from its effect in r²SCAN."}, "caution": "Some of these results are doubtful; see the notes after them.", "structure": {"cell": {"a": 11.599, "b": 8.224, "c": 7.445}, "sites": [["La", "8d", 0.1724, 0.0013, 0.0529], ["Zr", "4c", 0.0093, 0.25, 0.5729], ["S", "4c", 0.0046, 0.25, 0.9417], ["S", "4c", 0.19, 0.25, 0.3576], ["S", "4c", 0.2932, 0.25, 0.8368], ["S", "8d", 0.0762, 0.5339, 0.6739]], "relaxed_in": "r²SCAN", "starting_structure": "a measured one from the Crystallography Open Database"}, "values": {"band_gap_by_G₀W₀_from_r²SCAN_in_eV": 2.12, "least_direct_gap_by_G₀W₀_from_r²SCAN_in_eV": 2.12, "excess_of_the_least_direct_gap_over_the_band_gap_by_G₀W₀_from_r²SCAN_in_eV": 0}, "notes_on_the_results": {"notes": ["G₀W₀ from r²SCAN, by the DFT code, on the structure that r²SCAN relaxed in the DFT code, with the screening's full dependence on frequency and without spin–orbit coupling or phonons. G₀W₀'s gap includes the effect of the self-energy's off-diagonal terms.", "Band gap by G₀W₀: 2.12 eV, direct, at Γ.", "In r²SCAN, G₀W₀'s two edge states lie 1.42 eV apart. With bare exact exchange in place of r²SCAN's exchange and correlation they would lie 8.3 eV apart, so screening and the bands' mixing together take back 6.2 eV. The quasiparticles' weights Z are 0.77 at the top and 0.79 at the bottom.", "Convergence: 8 k-points, with the screening and the empty bands cut off at 100 eV, give an unconverged 2.09 eV between the two states that form the edges once the basis is corrected, but before the bands mix. Extrapolating the mesh, from 4 and 8 points, changes that by +0.01 eV. The DFT code's own correction for the incomplete basis, taken from two further runs on that finer mesh, one without it and one with it and with the program's own choice of bands and screening cutoff, changes it by +0.12 eV. The self-energy's off-diagonal terms, which let the bands mix, are from one more run on that mesh, with more bands, and change the gap by −0.11 eV. The numerical error is about ±0.25 eV, mostly from the basis. That error's share from the basis isn't measured for this crystal, but is taken as 40% of the correction, and at least 0.25 eV. That of the mixing is taken as 1% of the gap.", "r²SCAN can mix the empty f levels of La with the d levels, which the off-diagonal terms can undo. The weights Z, the gaps between the same states and any remark on the bands' order are for the states before they mix. The compact f levels of La converge very slowly with the basis in GW, so where they form a band edge, the gap rests on the DFT code's correction for that basis, and may be off by a few tenths of an eV. Spin–orbit coupling changes r²SCAN's gap by under 0.02 eV.", "The self-energy's off-diagonal terms, which G₀W₀ usually leaves out, are included here. They change its band gap by −0.11 eV, and that figure may be off by an amount that isn't measured for this crystal."], "on_the_method": {"caveats": ["r²SCAN can mix the empty f levels of La with the d levels, which the off-diagonal terms can undo. The weights Z, the gaps between the same states and any remark on the bands' order are for the states before they mix. The compact f levels of La converge very slowly with the basis in GW, so where they form a band edge, the gap rests on the DFT code's correction for that basis, and may be off by a few tenths of an eV.", "The self-energy's off-diagonal terms, which G₀W₀ usually leaves out, are included here. They change its band gap by −0.11 eV, and that figure may be off by an amount that isn't measured for this crystal.", "The numerical error is about ±0.25 eV, mostly from the basis. That error's share from the basis isn't measured for this crystal, but is taken as 40% of the correction, and at least 0.25 eV. That of the mixing is taken as 1% of the gap."], "uncertainty_of_the_calculation": {"band gap": "0.25 eV"}}}, "run_times": {"this_calculation": ["G₀W₀@r²SCAN quasiparticle energies with their ground state, 2 runs (32 atoms, 1,741 bands, 100 eV screening cutoff): 56 s (4 k-points) and 98 s (8 k-points) on 16 vCPUs (AMD EPYC).", "G₀W₀@r²SCAN quasiparticle energies without the basis correction, with their ground state (32 atoms, 8 k-points, 1,741 bands, 100 eV screening cutoff): 4.7 min on 16 vCPUs (Intel Xeon).", "G₀W₀@r²SCAN quasiparticle energies with the basis correction, with their ground state (32 atoms, 8 k-points, 1,082 bands, 101 eV screening cutoff): 4.6 min on 16 vCPUs (Intel Xeon).", "G₀W₀@r²SCAN quasiparticle energies with the basis correction and off-diagonal terms, with their ground state (32 atoms, 8 k-points, 1,322 bands, 101 eV screening cutoff): 4.7 min on 16 vCPUs (Intel Xeon).", "r²SCAN single point with band energies (32 atoms, 18 k-points, bands at 1 k-point): 21 s on 4 vCPUs (AMD EPYC).", "r²SCAN+SOC single point with band energies (32 atoms, 18 k-points, with a search for the band edges over many further k-points): 54 s on 16 vCPUs (AMD EPYC).", "Together these used 4.7 vCPU-hours."]}}